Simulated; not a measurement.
{"formula": "La3Ga3Ge2", "space_group": "Cmcm", "property": "plasma frequency and Fermi velocity", "method": {"name": "r²SCAN", "program": "The DFT code and BoltzTraP2 26.3.1", "known_error": "In our tests on 28 metals, its plasma frequencies missed the measured ones by 13% in the median and were mostly too high, most of all in the magnets Fe and FeSn, at 1.7 and 2.6 times the measured."}, "notes": ["BoltzTraP2 interpolated the bands from 258 irreducible k-points. The sums over the Fermi surface are at 300 K, without spin–orbit coupling. The plasma frequency is Drude's, unscreened. All electrons are taken to have one mean free path λ, which isn't calculated. Correlations that make electrons heavier are left out."], "values": {"plasma_frequency_eV": 2.47, "rms_fermi_velocity_1e5_m_per_s": 3.44, "resistivity_times_mean_free_path_1e-16_ohm_m2": 30.3, "lowest_plasma_frequency_eV": 2.32, "highest_plasma_frequency_eV": 2.58, "resistivity_times_mean_free_path_along_best_axis_1e-16_ohm_m2": 28.7, "resistivity_times_mean_free_path_along_worst_axis_1e-16_ohm_m2": 31.4}, "structure": {"cell": {"a": 4.2, "b": 11.671, "c": 16.248}, "sites": [["La", "4c", 0, 0.0554, 0.25], ["La", "8f", 0, 0.3478, 0.0892], ["Ga", "4c", 0, 0.7873, 0.25], ["Ga", "8f", 0, 0.0541, 0.063], ["Ge", "8f", 0, 0.3537, 0.617]], "relaxed_in": "r²SCAN", "starting_structure": "a calculated one from the Alexandria database"}, "ground_state": {"method": "r²SCAN", "program": "dft", "energy_above_hull_meV_per_atom": 68, "magnetic_order": "none"}, "notes_on_the_results": {"notes": ["The plasma frequency is 2.58 eV along b, 2.51 along a and 2.32 along c, with a root mean square of 2.47. On their own k-mesh, these sums have 0.49 states per eV and atom at the Fermi level.", "The resistivity times λ is 28.7 × 10⁻¹⁶ Ω m² along b, 30.9 along c and 31.4 along a, with a harmonic mean of 30.3."]}, "run_times": {"this_property": ["r²SCAN single point with band energies, 5 runs (16 atoms, 120 k-points): from 28 s (bands at 50 k-points) to 3.0 min (bands at 320 k-points) on 16 vCPUs (Intel Xeon), summing to 7.8 min.", "BoltzTraP2, band interpolation and Boltzmann transport, 3 runs (16 atoms, 9 bands): from 2 s (50 irreducible k-points) to 3 s (258 irreducible k-points) on 4 vCPUs (Intel Xeon), summing to 7 s.", "Together these used 2.1 vCPU-hours."]}}